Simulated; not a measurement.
{"formula": "CeAg2Br8", "space_group": "C2/m", "property": "spin–orbit splittings at the band edges", "method": {"name": "r²SCAN with spin–orbit coupling", "program": "dft", "known_error": "In our tests on 11 semiconductors with no atom heavier than tellurium, r²SCAN's split-off energies were typically 5% under the measured ones (in Carrier and Wei, arXiv:cond-mat/0403409), while its gaps are usually too narrow, and its spin splittings have had only one test against measurement (Sakano et al., arXiv:1205.3005)."}, "notes": ["The bands, and so the gap, were made self-consistent with spin–orbit coupling, with no atom moved.", "The crystal has an inversion, which with time reversal keeps every level twofold, so no band's spins are split.", "Coordinates of k are in the reciprocal axes of the conventional cell.", "The remaining notes are on the crystal's structure and ground state.", "r²SCAN leaves the 4f electron of trivalent Ce at the Fermi level, which can make an insulator a metal. A partly filled 4f shell has several states in r²SCAN, and a calculation can end in one that is up to 0.1 eV per atom above the lowest."], "caution": "The crystal's structure or ground state is in some doubt; see the notes after the results.", "values": {"r²SCAN_gap_without_the_coupling_eV": 0.86, "r²SCAN_gap_with_the_coupling_eV": 0.77, "valence_top_at": "zone-boundary point k = (0.5, 0.5, 0)", "conduction_bottom_at": "zone-boundary point k = (0, 1, 0)", "valence_spin_splitting_meV": 0, "valence_spin_splitting_coefficient_α_eV_Å": 0, "conduction_spin_splitting_meV": 0, "conduction_spin_splitting_coefficient_α_eV_Å": 0}, "structure": {"cell": {"a": 10.869, "b": 10.638, "c": 6.824, "beta": 111.35}, "sites": [["Ag", "4i", 0.1454, 0, 0.6056], ["Ce", "2a", 0, 0, 0], ["Br", "4i", 0.254, 0, 0.3223], ["Br", "4i", 0.4269, 0, 0.8237], ["Br", "8j", 0.0833, 0.1915, 0.7988]], "relaxed_in": "r²SCAN+rVV10", "starting_structure": "a calculated one from the Alexandria database"}, "ground_state": {"method": "r²SCAN+rVV10", "program": "dft", "energy_above_hull_meV_per_atom": 59, "magnetic_order": "none"}, "notes_on_the_results": {"notes": ["Without the coupling, neither edge is a threefold level that lies clear of the other bands, so no split-off energy is given.", "The remaining notes are on the crystal's structure and ground state.", "At its size, the gap in r²SCAN+rVV10 is typically 20 to 40% too narrow, by our tests, and can be under half the real one.", "Its Ce comes out tetravalent, with no moment, which is doubtful in a compound without N, O, F or Cl: in our tests Ce was trivalent in all 30 such compounds that had a gap and a measured structure, though most of their formulas ask for that. So the real crystal, if it exists, may have moments on Ce, and then a narrower gap or none, whatever the method's usual error."]}, "run_times": {"this_property": ["r²SCAN single point, 2 runs (11 atoms): 14 s (36 k-points) and 23 s (120 k-points) on 4 vCPUs (Intel Xeon).", "r²SCAN single point with band energies, 2 runs (11 atoms, 60 k-points): 9 s (bands at 63 k-points) and 12 s (bands at 114 k-points) on 16 vCPUs (AMD EPYC).", "r²SCAN+SOC single point with band energies (11 atoms, 45 k-points, with a search for the band edges over many further k-points): 36 s on 16 vCPUs (Intel Xeon).", "Together these used 18 vCPU-minutes."]}}